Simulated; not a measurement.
{"formula": "MgFeSnF6", "space_group": "C2", "property": "Bader charges", "method": {"name": "r²SCAN+U (U = 2.5 eV on Fe), with Bader's analysis of the density", "program": "our DFT code", "known_error": "In our tests on over 100 crystals, our DFT code's and VASP's mean charges of an element differed by 0.01 e in the median, and by about 0.3 e at most, in perchlorates, where our DFT code's match a calculation with all the electrons."}, "notes": ["A Bader charge is not an oxidation state: in a salt it's usually smaller, and in an alloy it also counts how the atoms share the space.", "Our own script averages the atoms' charges, and gives any maximum of the density on a bond between two like atoms of a non-metal or metalloid to those atoms.", "The values leave out spin–orbit coupling.", "The remaining notes are on the crystal's structure and ground state.", "In our tests on five chlorides and bromides, the gap in r²SCAN with a U was up to 1.5 eV too narrow. We have tested no fluoride, whose gap may be several eV too narrow.", "r²SCAN+U can choose the wrong magnetic order, or give one to a crystal that really has none."], "caution": "The crystal's structure or ground state is in some doubt; see the notes after the results.", "values": {"mean_charges_e": {"Mg": 1.79, "Fe": 1.59, "Sn": 1.7, "F": -0.85}, "mean_basin_volumes_Å3": {"Mg": 4.5, "Fe": 10.0, "Sn": 20.4, "F": 15.4}}, "structure": {"cell": {"a": 5.291, "b": 9.518, "c": 5.058, "beta": 90.66}, "sites": [["Mg", "2a", 0, 0, 0], ["Fe", "2a", 0, 0.6723, 0], ["Sn", "2b", 0, 0.3463, 0.5], ["F", "4c", 0.1392, 0.8454, 0.7853], ["F", "4c", 0.1816, 0.1454, 0.798], ["F", "4c", 0.1842, 0.5092, 0.7716]], "relaxed_in": "r²SCAN+U (U = 2.5 eV on Fe)", "starting_structure": "a calculated one from the Alexandria database"}, "ground_state": {"method": "r²SCAN+U", "program": "our DFT code", "energy_above_hull_meV_per_atom": 68, "magnetic_order": "ferromagnetic", "kind_of_order_is_decided_in_this_method": false}, "notes_on_the_results": {"notes": ["The remaining notes are on the crystal's structure and ground state.", "The magnetic order is undecided, since the lowest states are too close to rank with confidence.", "The gap depends on the order: in r²SCAN+U and on the same k-points, another state, with opposed spins and no net moment, has a gap that is 0.09 eV wider."]}, "run_times": {"this_property": ["Our DFT code, r²SCAN+U single point with Bader charges (9 atoms, 320 k-points, spin-polarised): 29 s on 16 vCPUs (AMD EPYC)."]}}